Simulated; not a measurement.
{"material": "amorphous SiO₂/largely crystalline HfO₂ with an oxide layer of Ge, at 10.9×10¹⁴ cations/cm²", "family": "thinner and thicker dipole layers between amorphous silica and largely crystalline hafnia", "design": {"dopant": "Ge", "codopant": null, "share": 50, "cations": 12}, "added_cations_1e14_per_cm2": {"Ge": 10.88}, "method": "Learned potentials made this structure. NEP89 quenched the two films, and PET-MAD relaxed them, and then, with every mass set to 25 u, melted the middle of the stack at 5000 K, held it at 3200 K for 4.5 ps, cooled it to 1400 K in 9 ps and then to 100 K, and relaxed it. r²SCAN at 500 eV (PAW, Γ point, dipole correction) then relaxed it for up to 12 steps, towards 0.12 eV/Å. Atoms tagged 0 stayed where the potentials put them, and those tagged 2 moved as one body. The undoped stacks' and crystalline oxides' values were calculated beforehand in the DFT code, with the same PAW files. A threshold shift is the vacuum step of a blank, which is the same stack with a layer of HfO₂, less this stack's. The blank's layer has as many cations as this one. What HSE06 adds to the blank is taken from a blank with eight. No cell was tested for whether bonds still join the silica to the hafnia.", "check_against_measurements": "At this dose the method failed its check. With La, Al and Y, mean shifts from the blank were 0.37 V off, where predicting no shift gives 0.29, though the three came out in the measured order. From the stack with no layer, which wasn't the check's zero, they were 0.20 V off. The measured values were interpolated or scaled from other doses, and the other elements and quantities are unchecked at this one. No measured shift was compared for Ge.", "limits": "There is no silicon channel, gate metal or fixed charge, and the layer was put at the interface by hand. The potentials have no explicit long-range electrostatics. PET-MAD's energies favour large dipoles more than r²SCAN's do, so it probably exaggerates differences between layers. The slab's free faces can set its gap. The melt's height is fixed by an assumed volume for each oxide, which the added thickness mostly repeats.", "note": "This is one small glass. Its step scatters from glass to glass by 0.6 to 1.2 V, depending on the layer, so only the mean of many is a prediction. A state's shares are as the DFT code divides it among the atoms, and another division would give other shares.", "zero_of_the_shifts": "The blank only adds HfO₂ to HfO₂, which should shift nothing, yet its vacuum step lies 0.41 ± 0.05 V from that of the stack with no layer, for an unknown cause. So the zero of these shifts is unsure by about that much, and those from the blank were mostly more negative than the measured ones. This layer's mean shift is negative from the blank and positive from the stack with no layer, so the calculation doesn't show which way it moves a threshold.", "threshold_shift_of_all_cells_V": {"mean": -0.323, "standard_error": 0.074, "cells": 127, "mean_from_the_stack_with_no_layer": 0.088}, "r2SCAN": {"vacuum_step_hafnia_less_silica_eV": 0.574, "slab_gap_eV": 1.184, "highest_filled_state_shares": {"O": 0.94, "Si": 0.0, "Hf": 0.05, "Ge": 0.0}, "lowest_empty_state_shares": {"O": 0.5, "Si": 0.05, "Hf": 0.0, "Ge": 0.45}, "threshold_shift_V": -2.182, "largest_force_left_eV_per_angstrom": 0.073, "dopants": {"Ge": {"effective_coordination_number": 4.07, "oxygen_bond_angstrom": 1.767, "share_of_its_oxygens_on_Si": 0.32, "share_of_its_oxygens_on_Hf": 0.45}}, "Si_O_Si_bridges": 41, "oxygens_on_one_Si": 14, "O_O_bonds": 0}, "structure_from_the_learned_potentials": {"cell_angstrom": [10.5, 10.5, 31.0], "elements": "O Si O O O O Si O O O Si O O O Si O O Si O Si O Si O O O Si O Si Si O Si Si O O O O Si O O O O O Si O O O O O Si Si Si Si O O O O O O O O Si O O Si Si Si O O Si O Si O Hf O O O Hf Hf Hf O O O Hf Hf O O O Hf Hf O O Hf O O O O Hf O O Hf Hf Hf O O O O O O Hf O Hf O O O O O Hf O Hf Hf O Hf O Hf O O O O O O Hf O Hf O O O O O Hf Hf O O O O Ge Ge O Ge O O O O Ge O O O O O Ge Ge Ge Ge O Ge Ge O O O O O Ge O O O O O O Ge O O", "tags": "101011110110010110111010100010111101110000100001001010100100000101101100222222211122122112121111122112221122211121212121212121212211221212111211111111111111111111111111111111111111", "positions_angstrom": [[7.084, 2.448, 21.772], [9.276, 6.598, 9.083], [1.598, 10.124, 11.02], [2.996, 5.014, 5.366], [7.534, 1.853, 11.772], [5.399, 8.806, 13.755], [8.555, 5.044, 14.413], [0.45, 1.906, 10.865], [1.563, 6.036, 7.097], [8.829, 6.146, 10.556], [0.765, 0.701, 11.927], [9.256, 2.443, 7.651], [2.486, 1.594, 9.09], [3.259, 6.488, 11.212], [8.118, 1.306, 7.54], [8.699, 10.219, 10.561], [5.923, 3.076, 13.564], [5.619, 5.34, 8.637], [3.592, 1.249, 11.348], [3.202, 10.259, 10.706], [3.984, 0.684, 13.911], [3.418, 9.474, 7.62], [7.834, 7.309, 17.098], [8.483, 7.932, 8.565], [7.453, 1.127, 14.39], [4.455, 5.193, 6.069], [5.246, 6.572, 5.707], [1.819, 4.564, 6.434], [7.368, 2.367, 13.356], [4.248, 5.209, 7.727], [3.215, 1.688, 12.892], [1.498, 2.633, 9.893], [1.64, 1.385, 13.086], [7.239, 5.451, 15.289], [0.328, 7.123, 9.03], [10.003, 8.077, 11.821], [9.096, 9.426, 11.939], [2.42, 3.784, 10.674], [0.644, 3.569, 8.938], [4.739, 2.2, 7.783], [10.146, 8.079, 6.655], [4.772, 8.794, 7.044], [9.605, 6.522, 11.925], [6.522, 4.073, 8.118], [7.016, 1.912, 6.506], [3.622, 9.763, 9.223], [6.17, 6.789, 8.165], [6.122, 10.299, 10.925], [5.922, 2.996, 7.027], [5.887, 7.631, 6.792], [7.409, 0.744, 10.532], [8.675, 8.676, 7.139], [10.03, 0.02, 12.686], [8.685, 10.321, 7.188], [3.426, 3.259, 13.167], [0.257, 4.085, 6.33], [2.465, 3.141, 6.955], [8.429, 3.551, 13.756], [2.119, 8.528, 7.473], [7.323, 1.287, 8.954], [10.026, 3.853, 7.784], [3.101, 0.407, 6.887], [5.366, 3.873, 5.767], [4.91, 6.146, 11.431], [0.922, 7.451, 7.536], [6.658, 6.216, 16.611], [5.832, 7.436, 11.307], [9.201, 5.213, 8.184], [4.699, 4.085, 13.778], [5.331, 5.186, 10.203], [3.167, 1.871, 7.635], [7.318, 8.254, 6.301], [9.836, 2.396, 24.104], [8.481, 9.4, 25.565], [3.23, 5.896, 25.575], [8.481, 5.896, 25.566], [9.849, 5.895, 24.098], [7.179, 4.144, 25.204], [9.848, 9.397, 24.096], [0.807, 0.653, 20.867], [3.054, 0.076, 19.627], [7.192, 9.561, 21.415], [1.934, 7.646, 25.205], [7.186, 7.647, 25.196], [0.096, 6.058, 17.936], [8.422, 0.66, 23.614], [6.031, 2.398, 25.633], [0.52, 9.219, 20.461], [0.349, 5.901, 20.219], [3.172, 4.139, 23.624], [1.973, 2.708, 20.97], [1.926, 0.648, 25.212], [2.029, 5.578, 21.345], [2.325, 8.654, 13.994], [9.707, 5.904, 21.876], [7.245, 4.234, 19.776], [6.192, 0.71, 21.598], [0.778, 2.396, 25.634], [5.701, 4.144, 23.82], [2.802, 0.638, 21.567], [3.415, 4.026, 21.474], [4.596, 5.897, 24.102], [0.453, 4.144, 23.821], [6.041, 5.902, 25.624], [9.659, 7.599, 19.837], [6.725, 9.865, 16.555], [3.185, 7.648, 23.62], [5.7, 0.65, 23.82], [4.584, 2.398, 24.111], [4.656, 4.175, 19.946], [3.069, 7.4, 21.391], [4.498, 5.874, 21.968], [6.042, 9.395, 25.626], [4.524, 9.884, 21.919], [5.711, 7.648, 23.808], [2.05, 9.186, 21.786], [7.179, 0.649, 25.203], [9.329, 1.689, 19.48], [4.596, 9.398, 24.104], [9.807, 8.049, 17.683], [3.222, 2.399, 25.593], [5.911, 5.859, 20.185], [8.423, 4.137, 23.616], [8.304, 4.01, 21.484], [0.789, 5.9, 25.628], [0.682, 9.57, 18.322], [3.23, 9.399, 25.576], [4.319, 2.17, 21.989], [0.452, 0.651, 23.821], [3.171, 0.66, 23.625], [5.954, 3.221, 18.477], [3.537, 0.47, 17.193], [1.928, 4.144, 25.211], [8.473, 2.398, 25.583], [5.219, 9.136, 18.453], [0.463, 7.647, 23.811], [9.756, 2.596, 22.031], [8.436, 7.649, 23.611], [8.176, 7.836, 21.394], [3.908, 7.42, 17.776], [9.744, 9.069, 21.959], [0.788, 9.394, 25.627], [4.195, 3.048, 17.526], [5.627, 1.256, 19.514], [6.973, 8.767, 18.052], [3.309, 4.242, 16.686], [10.444, 8.184, 15.788], [6.096, 8.972, 12.122], [1.062, 1.83, 18.047], [9.909, 5.287, 15.243], [7.763, 8.974, 12.695], [6.89, 2.196, 17.078], [7.524, 0.852, 16.149], [2.56, 8.351, 16.765], [4.296, 4.586, 15.239], [0.526, 5.634, 11.939], [4.262, 7.139, 19.783], [5.387, 7.213, 16.468], [3.805, 9.465, 13.584], [2.023, 5.335, 11.234], [1.474, 8.929, 15.518], [0.142, 4.742, 16.736], [9.24, 0.877, 16.56], [9.786, 1.943, 17.822], [1.792, 0.32, 17.547], [10.225, 4.025, 20.035], [9.475, 3.571, 17.269], [8.702, 6.074, 13.148], [1.363, 0.132, 15.833], [3.135, 5.652, 17.663], [4.483, 0.229, 18.643], [4.95, 5.39, 12.837], [3.886, 9.231, 11.791], [8.538, 9.423, 18.424], [6.168, 5.205, 17.779], [1.658, 7.556, 19.923], [1.634, 3.988, 16.199], [0.196, 2.319, 20.567], [7.195, 5.978, 21.683], [6.941, 7.531, 19.547]]}, "structure_after_r2SCAN": {"cell_angstrom": [10.5, 10.5, 31.0], "elements": "O Si O O O O Si O O O Si O O O Si O O Si O Si O Si O O O Si O Si Si O Si Si O O O O Si O O O O O Si O O O O O Si Si Si Si O O O O O O O O Si O O Si Si Si O O Si O Si O Hf O O O Hf Hf Hf O O O Hf Hf O O O Hf Hf O O Hf O O O O Hf O O Hf Hf Hf O O O O O O Hf O Hf O O O O O Hf O Hf Hf O Hf O Hf O O O O O O Hf O Hf O O O O O Hf Hf O O O O Ge Ge O Ge O O O O Ge O O O O O Ge Ge Ge Ge O Ge Ge O O O O O Ge O O O O O O Ge O O", "tags": "101011110110010110111010100010111101110000100001001010100100000101101100222222211122122112121111122112221122211121212121212121212211221212111211111111111111111111111111111111111111", "positions_angstrom": [[7.823, 2.047, 21.582], [9.276, 6.598, 9.083], [1.774, 10.159, 11.102], [2.996, 5.014, 5.366], [7.761, 1.732, 11.698], [5.64, 8.902, 13.731], [8.956, 4.826, 14.299], [0.462, 1.867, 10.832], [1.563, 6.036, 7.097], [8.934, 6.154, 10.582], [0.904, 0.749, 11.942], [9.256, 2.443, 7.651], [2.486, 1.594, 9.09], [3.545, 6.213, 11.748], [8.118, 1.306, 7.54], [8.9, 10.15, 10.486], [6.206, 2.721, 13.596], [5.619, 5.34, 8.637], [3.806, 1.24, 11.284], [3.358, 10.247, 10.729], [4.081, 0.688, 13.835], [3.418, 9.474, 7.62], [8.247, 7.098, 16.9], [8.483, 7.932, 8.565], [7.936, 0.879, 14.254], [4.455, 5.193, 6.069], [5.246, 6.572, 5.707], [1.819, 4.564, 6.434], [7.698, 2.157, 13.304], [4.248, 5.209, 7.727], [3.41, 1.73, 12.803], [1.498, 2.628, 9.881], [1.803, 1.597, 12.975], [7.672, 5.158, 15.224], [0.328, 7.123, 9.03], [10.253, 8.026, 11.78], [9.329, 9.367, 11.878], [2.506, 3.688, 10.652], [0.644, 3.569, 8.938], [4.739, 2.2, 7.783], [10.146, 8.079, 6.655], [4.772, 8.794, 7.044], [9.833, 6.472, 11.906], [6.522, 4.073, 8.118], [7.016, 1.912, 6.506], [3.622, 9.763, 9.223], [6.17, 6.789, 8.165], [6.323, 10.178, 10.861], [5.922, 2.996, 7.027], [5.887, 7.631, 6.792], [7.581, 0.649, 10.484], [8.675, 8.676, 7.139], [10.204, -0.014, 12.666], [8.685, 10.321, 7.188], [3.77, 3.31, 13.024], [0.257, 4.085, 6.33], [2.465, 3.141, 6.955], [8.738, 3.383, 13.565], [2.119, 8.528, 7.473], [7.323, 1.287, 8.954], [10.026, 3.853, 7.784], [3.101, 0.407, 6.887], [5.366, 3.873, 5.767], [5.208, 6.003, 11.578], [0.922, 7.451, 7.536], [7.086, 5.954, 16.516], [6.011, 7.351, 11.356], [9.201, 5.213, 8.184], [5.149, 3.903, 13.763], [5.354, 5.173, 10.196], [3.167, 1.871, 7.635], [7.318, 8.254, 6.301], [10.659, 2.01, 23.847], [9.304, 9.014, 25.307], [4.053, 5.51, 25.317], [9.304, 5.509, 25.308], [10.672, 5.509, 23.84], [8.002, 3.757, 24.946], [10.671, 9.011, 23.838], [1.548, 0.286, 20.575], [3.712, -0.157, 19.23], [7.966, 9.151, 21.251], [2.757, 7.259, 24.947], [8.009, 7.26, 24.938], [0.61, 5.754, 17.65], [9.245, 0.274, 23.357], [6.854, 2.012, 25.375], [1.306, 8.85, 20.216], [1.172, 5.515, 19.895], [3.995, 3.752, 23.366], [2.774, 2.276, 20.805], [2.749, 0.262, 24.954], [2.808, 5.23, 21.088], [2.633, 8.453, 13.821], [10.526, 5.468, 21.537], [7.986, 3.824, 19.545], [6.957, 0.295, 21.331], [1.601, 2.01, 25.376], [6.524, 3.757, 23.562], [3.572, 0.277, 21.307], [4.161, 3.637, 21.265], [5.419, 5.51, 23.844], [1.276, 3.757, 23.564], [6.864, 5.515, 25.367], [10.446, 7.26, 19.599], [7.151, 9.755, 16.626], [4.008, 7.262, 23.362], [6.523, 0.264, 23.562], [5.407, 2.011, 23.853], [5.39, 3.806, 19.755], [3.853, 7.002, 21.173], [5.282, 5.488, 21.751], [6.865, 9.008, 25.368], [5.296, 9.537, 21.595], [6.534, 7.262, 23.55], [2.855, 8.812, 21.495], [8.002, 0.263, 24.946], [10.019, 1.425, 19.267], [5.419, 9.012, 23.846], [10.321, 7.757, 17.536], [4.045, 2.013, 25.335], [6.676, 5.476, 19.998], [9.246, 3.751, 23.358], [8.988, 3.592, 21.284], [1.612, 5.513, 25.371], [1.303, 9.227, 18.105], [4.053, 9.013, 25.318], [5.116, 1.786, 21.732], [1.275, 0.264, 23.563], [3.994, 0.274, 23.368], [6.6, 2.892, 18.297], [4.234, 0.001, 16.827], [2.751, 3.757, 24.953], [9.296, 2.012, 25.326], [5.787, 8.72, 18.397], [1.286, 7.261, 23.554], [10.584, 2.341, 21.711], [9.259, 7.262, 23.353], [8.976, 7.435, 21.184], [4.275, 7.042, 17.751], [10.547, 8.683, 21.714], [1.611, 9.007, 25.37], [4.78, 2.674, 17.364], [6.349, 0.885, 19.208], [7.53, 8.456, 17.994], [3.809, 3.891, 16.653], [10.812, 7.926, 15.599], [6.322, 8.906, 12.104], [1.735, 1.496, 17.828], [10.398, 4.95, 14.999], [8.001, 8.862, 12.606], [7.516, 2.035, 16.791], [8.082, 0.598, 16.016], [2.992, 7.828, 16.509], [4.745, 4.39, 15.211], [0.722, 5.55, 11.881], [5.048, 6.72, 19.616], [5.734, 6.819, 16.399], [4.007, 9.458, 13.534], [2.306, 5.074, 11.604], [1.88, 8.593, 15.414], [0.662, 4.419, 16.499], [9.804, 0.504, 16.378], [10.451, 1.593, 17.592], [2.517, -0.024, 17.419], [11.392, 3.632, 19.498], [10.06, 3.174, 16.959], [8.985, 5.986, 13.146], [1.958, -0.203, 15.721], [3.596, 5.221, 17.737], [5.22, -0.112, 18.268], [5.649, 5.15, 12.846], [4.095, 9.209, 11.74], [9.099, 9.13, 18.311], [6.766, 4.918, 17.71], [2.529, 7.212, 19.542], [2.189, 3.723, 15.978], [1.007, 1.983, 20.249], [7.99, 5.558, 21.485], [7.686, 7.173, 19.418]]}, "run_times": ["melt and quench of 2 cells with the learned potential PET-MAD, 64 runs (180 atoms): 3,212 to 9,440 s each on 4 vCPUs (AMD EPYC, Intel Xeon).", "r²SCAN relaxation, 128 runs (180 atoms): 86 to 940 s each on 16 vCPUs (AMD EPYC, Intel Xeon).", "HSE06 single point, 4 runs (180 atoms): 495 to 1,134 s each on 16 vCPUs (AMD EPYC)."]}